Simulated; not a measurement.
{"formula": "VAs", "space_group": "Cmcm", "property": "relaxed structure and formation energy", "method": {"name": "r²SCAN", "program": "dft", "known_error": "On magnetic metals in our tests, it missed measured formation enthalpies by 0.08 eV per atom and volumes by 2% on average. Its competing phases and elements may have used any of our builds. Put on one zero, their energies agreed within 0.13 meV per atom in nine of ten, but about one magnetic run in fifty ended in another state."}, "notes": ["A learned potential took the relaxation's first steps, and DFT finished it. No distortion of lower symmetry was looked for, except any that an order of spins or orbitals brings, so the crystal may be unstable against one.", "The hull is built from a list of measured and predicted phases of these elements, in the same method. Most of those were relaxed by a learned potential and then loosely by DFT, which in a few left the potential's cell as it was.", "In our tests the cohesive energies of 22 transition metals missed by 0.4 eV per atom on average, and a compound carries its elements' errors in proportion.", "The states at the Fermi level are averaged over about 0.1 eV.", "A label such as V1 counts that element's sites, in the structure's order.", "The formation energy is relative to bcc V and black As (not its usual form).", "r²SCAN can give a metal moments that are too large, or that the real one lacks, and can choose the wrong order."], "structure": {"cell": {"a": 3.324, "b": 8.936, "c": 11.975}, "sites": [["V", "4c", 0, 0.1228, 0.25], ["V", "8f", 0, 0.4282, 0.1091], ["As", "4c", 0, 0.8327, 0.25], ["As", "8f", 0, 0.1416, 0.0466]], "relaxed_in": "r²SCAN", "before_relaxation": {"source": "a calculated one from the Alexandria database", "space_group": "Cmcm", "cell": {"a": 3.326, "b": 8.913, "c": 11.992}, "sites": [["V", "4c", 0, 0.12, 0.25], ["V", "8f", 0, 0.4292, 0.1114], ["As", "4c", 0, 0.8281, 0.25], ["As", "8f", 0, 0.141, 0.0471]]}}, "values": {"formation_energy_eV_per_atom": -0.53, "energy_above_hull_meV_per_atom": 128, "cohesive_energy_eV_per_atom": 4.3, "band_gap_eV": 0.0, "states_at_fermi_level_per_eV_per_atom": 0.54, "unenhanced_sommerfeld_coefficient_mJ_per_K2_per_mol_of_atoms": 1.28, "density_g_per_cm3": 7.05, "volume_Å3_per_atom": 14.82, "magnetic_order": "antiferromagnetic", "kind_of_order_is_decided_in_this_method": true, "net_moment_μB_per_formula_unit": 0.0, "dimensions_of_bonding": 3, "is_polar": false, "nearest_neighbours_Å": {"V–As": 2.44}, "neighbours": {"V1": "5 As (2 at 2.44, 2 at 2.51 and 1 at 2.59 Å) and 8 V (4 at 2.94, 2 at 3.21 and 2 at 3.32 Å)", "V2": "7 As at 2.52 to 2.67 Å and 7 V at 2.91 to 3.38 Å", "As1": "7 V (2 at 2.51, 4 at 2.52 and 1 at 2.59 Å)", "As2": "6 V at 2.44 to 2.67 Å and 3 As (1 at 2.77 and 2 at 2.79 Å)"}, "lowest_mixture_of_other_formulas": [{"formula": "V4As3", "space_group": "C2/m", "share_of_atoms": 0.7, "formation_energy_eV_per_atom": -0.629, "structure_is_from": "the Materials Project"}, {"formula": "VAs2", "space_group": "C2/m", "share_of_atoms": 0.3, "formation_energy_eV_per_atom": -0.431, "structure_is_from": "the Materials Project"}], "energy_above_that_mixture_meV_per_atom": 40}, "measured": ["Measured on VAs (Pnma): band gap 0 eV (metallic, no gap).", "Measured on VAs (Pnma): density 6.28 g/cm³."], "notes_on_the_results": {"notes": ["Through its 5 As, V1 shares faces with 2 V, edges with 4 V, and corners with 14 V (V–As–V 83 to 138°). Through its 7 As, V2 shares faces with 4 V, edges with 7 V, and corners with 10 V.", "The crystal lies 128 meV per atom above another structure of this formula, one from the Materials Project in space group Cmcm too but 10% larger in volume. That structure has a formation energy of −0.658 eV per atom and 16.4 Å³ per atom, and is listed with 8 atoms in its primitive cell. On its own mesh of k-points, that structure's gap is zero in r²SCAN (a full calculation may find another magnetic order, and a gap that differs by about 1 eV)."]}, "run_times": {"relaxation_and_ground_state": ["The learned potential PET-OMat, first guess at the structure, which DFT may not use (12 atoms): 7 s on 4 vCPUs (Intel Xeon).", "r²SCAN single point (12 atoms, 54 k-points, spin-polarised): 8.9 min on 4 vCPUs (Intel Xeon).", "r²SCAN relaxation, 2 runs (12 atoms, 288 k-points, spin-polarised): 30 s (5 steps) and 63 s (7 steps) on 16 vCPUs (Intel Xeon).", "r²SCAN single point (12 atoms, 288 k-points, light settings): 18 s on 4 vCPUs (Intel Xeon).", "r²SCAN single point, 24 runs (spin-polarised): from 10 s (12 atoms, 288 k-points, light settings) to 46 s (24 atoms, 144 k-points, light settings) on 16 vCPUs, summing to 11 min.", "r²SCAN single point with band energies (12 atoms, 480 k-points, bands at 231 k-points, spin-polarised): 41 s on 16 vCPUs (Intel Xeon).", "Together these used 4.0 vCPU-hours."]}}